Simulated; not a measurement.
{"formula": "Rb3CdMn2Cl9", "space_group": "P-3m1", "property": "electric field gradients and quadrupole couplings", "method": {"name": "r²SCAN+U+rVV10 (U = 1.7 eV on Mn)", "program": "dft", "known_error": "In our tests on 74 crystals, none a known magnet or with a U, 83 quadrupole couplings lay typically 10% from the measured ones, but small ones can be far off, and in four salts with nearly degenerate d orbitals Fe's Mössbauer splittings were mostly 1.6 to 3 times too large."}, "notes": ["The gradients are for atoms at rest. Vzz is the tensor's principal value of largest size. A coupling is the size of eQVzz/h, for the isotope's tabulated quadrupole moment Q (Stone, IAEA, INDC(NDS)-0833, 2021). A site's number counts its element's sites in the structure's order.", "The gradients are those of the magnetic state, whose order, uneven filling of the orbitals or slight distortion can give a site a gradient or an asymmetry that the structure's symmetry forbids. Where it makes a site's atoms differ, the largest is given. An NQR line leaves out the hyperfine field of that order, which would split it.", "The remaining notes are on the crystal's structure and ground state.", "In our tests on five chlorides and bromides, the gap in r²SCAN with a U was up to 1.5 eV too narrow.", "r²SCAN+U+rVV10 can choose the wrong magnetic order, or give one to a crystal that really has none."], "structure": {"cell": {"a": 7.185, "c": 8.801}, "sites": [["Rb", "1a", 0, 0, 0], ["Rb", "2d", "1/3", "2/3", 0.3337], ["Cd", "1b", 0, 0, 0.5], ["Mn", "2d", "1/3", "2/3", 0.8374], ["Cl", "3e", 0.5, 0, 0], ["Cl", "6i", 0.1696, 0.8304, 0.6708]], "relaxed_in": "r²SCAN+U+rVV10 (U = 1.7 eV on Mn)", "starting_structure": "a calculated one from the Alexandria database"}, "values": {"sites": {"Rb1": {"Vzz_1e21_V_per_m2": 0.027, "asymmetry": 0.0, "isotope": "87Rb", "quadrupole_coupling_size_MHz": 0.087, "highest_NQR_line_MHz": 0.044}, "Rb2": {"Vzz_1e21_V_per_m2": -0.008, "asymmetry": 0.0, "isotope": "87Rb", "quadrupole_coupling_size_MHz": 0.027, "highest_NQR_line_MHz": 0.013}, "Cd": {"Vzz_1e21_V_per_m2": -0.182, "asymmetry": 0.0}, "Mn": {"Vzz_1e21_V_per_m2": 0.062, "asymmetry": 0.0, "isotope": "55Mn", "quadrupole_coupling_size_MHz": 0.493, "highest_NQR_line_MHz": 0.148}, "Cl1": {"Vzz_1e21_V_per_m2": 9.74, "asymmetry": 0.0, "Vzz_axis": "towards a neighbouring Mn", "isotope": "35Cl", "quadrupole_coupling_size_MHz": 19.2, "highest_NQR_line_MHz": 9.62}, "Cl2": {"Vzz_1e21_V_per_m2": 10.7, "asymmetry": 0.0, "Vzz_axis": "along its bonds to Cd and Mn", "isotope": "35Cl", "quadrupole_coupling_size_MHz": 21.2, "highest_NQR_line_MHz": 10.6}}}, "ground_state": {"method": "r²SCAN+U+rVV10", "program": "dft", "energy_above_hull_meV_per_atom": 7, "magnetic_order": "antiferromagnetic"}, "notes_on_the_results": {"notes": ["By Löwdin's projections, Cl1's p orbital along the axis of Vzz holds 1.81 electrons, and the two across it 1.95 each on average; Cl2's p orbital along the axis of Vzz holds 1.81 electrons, and the two across it 1.96 each on average. These counts move charge from anions to cations, so they compare only between sites with like neighbours, and to about 0.03 electron. In our tests an imbalance of under 0.2 electron followed the gradient poorly."]}, "run_times": {"this_property": ["r²SCAN+U+rVV10 single point with electric field gradients (15 atoms, 135 k-points, spin-polarised): 43 s on 16 vCPUs (Intel Xeon).", "r²SCAN+U+rVV10 single point (15 atoms, 135 k-points, spin-polarised): 53 s on 16 vCPUs (Intel Xeon).", "Together these used 26 vCPU-minutes."]}}